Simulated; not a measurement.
{"formula": "LaYBiAs", "space_group": "R3m", "property": "plasma frequency and Fermi velocity", "method": {"name": "r²SCAN+rVV10", "program": "The DFT code and BoltzTraP2 26.3.1", "known_error": "In our tests on 28 metals, its plasma frequencies missed the measured ones by 13% in the median and were mostly too high, most of all in the magnets Fe and FeSn, at 1.7 and 2.6 times the measured."}, "notes": ["BoltzTraP2 interpolated the bands from 169 irreducible k-points. The sums over the Fermi surface are at 300 K, without spin–orbit coupling. The plasma frequency is Drude's, unscreened. All electrons are taken to have one mean free path λ, which isn't calculated. Correlations that make electrons heavier are left out."], "values": {"plasma_frequency_eV": 1.69, "rms_fermi_velocity_1e5_m_per_s": 5.35, "resistivity_times_mean_free_path_1e-16_ohm_m2": 93.8, "lowest_plasma_frequency_eV": 1.61, "highest_plasma_frequency_eV": 1.72, "resistivity_times_mean_free_path_along_best_axis_1e-16_ohm_m2": 91.0, "resistivity_times_mean_free_path_along_worst_axis_1e-16_ohm_m2": 99.9}, "structure": {"cell": {"a": 4.383, "c": 21.698}, "sites": [["La", "3a", 0, 0, 0], ["Y", "3a", 0, 0, 0.4865], ["Bi", "3a", 0, 0, 0.2385], ["As", "3a", 0, 0, 0.7469]], "relaxed_in": "r²SCAN+rVV10", "starting_structure": "a calculated one from the Alexandria database"}, "ground_state": {"method": "r²SCAN+rVV10", "program": "dft", "energy_above_hull_meV_per_atom": 75, "magnetic_order": "none"}, "notes_on_the_results": {"notes": ["The plasma frequency is 1.72 eV in the ab plane and 1.61 along c, with a root mean square of 1.69. On their own k-mesh, these sums have 0.11 states per eV and atom at the Fermi level.", "The resistivity times λ is 91.0 × 10⁻¹⁶ Ω m² in the ab plane and 99.9 along c, with a harmonic mean of 93.8.", "The remaining notes are on the crystal's structure and ground state.", "Spin–orbit coupling takes the ground state's density of states at the Fermi level from 0.11 to 0.15 per eV per atom."]}, "run_times": {"this_property": ["r²SCAN+rVV10 single point with band energies, 2 runs (4 atoms, 392 k-points): 11 s (bands at 88 k-points) and 21 s (bands at 169 k-points) on 4 vCPUs (AMD EPYC).", "r²SCAN+rVV10 single point with band energies (4 atoms, 392 k-points, bands at 320 k-points): 10 s on 16 vCPUs (AMD EPYC).", "BoltzTraP2, band interpolation and Boltzmann transport, 2 runs (4 atoms, 4 bands): 3 s (88 irreducible k-points) and 4 s (169 irreducible k-points) on 4 vCPUs (Intel Xeon).", "Together these used 5.3 vCPU-minutes."]}}